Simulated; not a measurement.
{"material": "amorphous B₈₀N₂₀ at 2.949 g/cm³", "nominal_atomic_percent": {"B": 80.0, "N": 20.0}, "how_its_cells_were_made": "Learned potentials (NEPs) cooled 6 melts of about 100 atoms (starting temperature 4000 to 4300 K) at 8.7 to 38 K/ps, at the stated density. Of several coolings of each, the amorphous one of lowest energy was annealed by the learned potential PET-MAD. The amorphous ones were 6 from NEP89. VASP, in r²SCAN+rVV10 without spin, then relaxed each glass's atoms at 0 K. Springs hindered gas molecules from forming while it was hot. The density is an input. So fast a quench leaves far more dangling bonds than a real film has, and the composition may really crystallise or unmix.", "cell": "Number 4 of 6. One cell's values scatter about the glass's.", "atoms_in_the_cell": {"B": 80, "N": 20}, "structure": {"method": "A learned potential's quench, last relaxed in r²SCAN+rVV10 by our DFT code.", "cubic_cell_side_angstrom": 8.639, "positions_angstrom": {"B": [[4.5, 1.22, 6.39], [2.89, 4.59, 3.76], [3.46, 2.99, 2.6], [1.68, 2.97, 7.22], [6.41, 3.19, 3.84], [6.53, 5.21, 6.61], [4.72, 1.92, 3.1], [7.74, 4.0, 6.57], [0.47, 5.82, 2.04], [1.12, 0.81, 5.95], [4.1, 6.83, 6.83], [3.92, 3.64, 0.02], [6.94, 8.27, 6.46], [4.99, 5.61, 6.03], [4.46, 1.5, 4.77], [1.91, 7.99, 1.66], [2.52, 3.05, 4.22], [6.41, 7.91, 2.23], [2.28, 0.3, 3.83], [5.51, 0.72, 2.22], [6.64, 3.55, 0.51], [5.1, 3.63, 2.88], [1.04, 5.64, 8.07], [7.24, 2.27, 6.71], [7.22, 6.28, 3.92], [5.56, 2.51, 7.11], [0.37, 1.7, 4.57], [7.86, 2.84, 1.83], [4.7, 7.21, 5.28], [3.19, 1.65, 3.69], [2.17, 6.36, 6.83], [6.51, 5.19, 1.05], [6.01, 0.88, 7.21], [1.04, 3.87, 3.36], [1.48, 5.48, 3.56], [7.33, 1.99, 4.69], [0.6, 4.05, 5.74], [5.15, 4.31, 4.55], [4.72, 7.83, 2.17], [7.37, 5.49, 2.4], [4.0, 7.96, 0.59], [6.31, 3.45, 5.75], [5.55, 5.98, 4.41], [3.08, 7.7, 2.95], [5.94, 1.28, 4.0], [7.33, 4.96, 8.11], [4.58, 5.24, 3.08], [5.37, 0.07, 5.4], [1.85, 7.54, 7.97], [7.98, 3.22, 8.1], [3.23, 3.64, 6.97], [1.07, 1.18, 8.43], [1.09, 7.45, 5.62], [0.68, 1.45, 2.15], [2.78, 5.82, 1.08], [8.06, 1.0, 5.88], [1.44, 3.58, 0.96], [6.17, 7.99, 8.07], [5.04, 6.01, 0.43], [7.67, 6.75, 6.83], [3.21, 0.76, 7.32], [5.29, 1.4, 0.27], [8.38, 7.5, 0.48], [5.64, 6.24, 2.05], [4.52, 2.83, 5.87], [1.78, 4.7, 6.81], [1.29, 5.62, 5.37], [0.41, 6.56, 4.33], [4.27, 6.91, 3.62], [2.95, 1.57, 1.02], [2.9, 7.95, 6.41], [6.65, 3.89, 2.2], [3.58, 5.23, 7.26], [0.02, 8.26, 6.72], [0.11, 7.95, 3.24], [8.04, 5.62, 5.46], [2.99, 5.96, 2.8], [6.84, 0.72, 1.24], [6.95, 0.15, 4.69], [3.63, 4.08, 5.29]], "N": [[0.79, 0.7, 3.45], [3.88, 0.82, 0.19], [0.53, 7.37, 1.83], [7.95, 1.47, 1.6], [0.76, 2.84, 8.43], [3.89, 5.17, 0.15], [2.09, 8.48, 5.26], [0.71, 3.08, 2.18], [2.65, 7.31, 0.56], [4.88, 7.24, 8.15], [1.72, 0.88, 1.23], [8.28, 6.21, 8.14], [1.39, 5.14, 0.85], [1.02, 3.08, 4.59], [1.86, 1.47, 7.11], [0.55, 8.39, 8.14], [7.01, 7.99, 0.7], [2.97, 3.03, 1.11], [7.27, 7.85, 3.52], [5.33, 2.93, 8.57]]}}, "density": {"method": "It's an input.", "g_per_cm3": 2.95}, "pressure": {"method": "The static pressure at that density, in r²SCAN+rVV10 by our DFT code.", "known_error": "It was within 1.5 GPa of VASP's in 19 films. It depends on the quench, and isn't a prediction of a deposited film's stress.", "caution": "Some of these results are doubtful; see the notes after them.", "gpa": 14.8, "notes_on_the_results": {"caution": ["At this density the quenched network is strongly compressed, so the values below aren't those of a film that is free of stress."]}}, "thermal_conductivity": {"method": "Calculated by the harmonic theory of Allen and Feldman, in r²SCAN+rVV10 without spin, by our plane-wave PAW DFT code. That relaxed the cell's atoms again at its volume, to 0.003 eV/Å, and found its force constants by perturbation theory, at 500 eV and the k-point (¼, ¼, ¼). They were interpolated to 4×4×4 wavevectors, with the long-ranged forces of the Born charges. A mode's diffusivity sums its couplings to the others by the heat flux, and we gave that sum's delta function a Gaussian's standard deviation of 2.4 meV, which is four spacings of the lower half of the modes. The modes have Bose–Einstein statistics, and the structure is frozen at every temperature. Anharmonicity, the long free paths of sound waves, any electrons' heat and a film's interfaces are left out.", "known_error": "It failed its check, and can read far too low. For 17 films of silicon nitride, silicon and carbon at room temperature, it gave a median 0.7 of the measured value, and 0.4 to 1.0 for eight in ten. It told them apart no better than one constant does. Hydrogenated silicon came out at a third of the measured value, and a bulk diamond-like carbon at under a tenth. Three carbon films read 0.8 to 1.5 at room temperature, and 0.4 to 0.9 at 100 K.", "cautions": ["Some of these results are doubtful; see the notes after them."], "at_300_k_w_per_m_k": 2.08, "along_x_y_and_z_at_300_k_w_per_m_k": [2.1, 2.2, 1.95], "by_temperature_w_per_m_k": {"100 K": 0.493, "150 K": 0.949, "200 K": 1.39, "250 K": 1.77, "300 K": 2.08, "400 K": 2.52, "500 K": 2.79, "600 K": 2.96}, "notes_on_the_results": {"cautions": ["In this cell, halving or doubling the Gaussian changes the value at 300 K by 13%.", "In this cell, halving or doubling the Gaussian changes the value at 100 K by 38%."]}}, "dielectric_response": {"method": "Perturbation theory in r²SCAN+rVV10 by our DFT code, on a shifted 2×2×2 mesh, with the ions' part from the harmonic modes at Γ. One soft mode can dominate that part in a cell.", "known_error": "These weren't checked against measurements, and defect levels in a quenched cell's gap can inflate them. In 16 cells the electronic constant was a median 7% above that of a method in VASP, and the static one 11%.", "electronic_dielectric_constant": 16.4, "static_dielectric_constant": 22.9, "mean_born_charges_e": {"B": 0.6, "N": -2.4}}, "run_times": ["r²SCAN+rVV10 relaxation, perturbation theory with a field and Allen–Feldman sums in our DFT code (100 atoms): 308 s on 16 vCPUs (AMD EPYC)."]}